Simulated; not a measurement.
{"formula": "Mg2MnTaO6", "space_group": "P1", "property": "orbital make-up of the electronic states", "method": {"name": "r²SCAN+U (U = 1.7 eV on Mn), with Löwdin's projections of the states", "program": "our DFT code", "known_error": "In our tests on eleven compounds of Cr to Ni, VASP's U, which acts on other orbitals than our DFT code's, gave the d states 1 to 9 points more of the valence edge, in one made the lowest empty state another band's, and moved the d states' centre up by up to 0.4 eV and the anion's p down by up to 0.6 in the five where those were compared, while another choice of orbitals often changes a share by 10 to 60% of itself."}, "notes": ["Our DFT code projects the states on free atoms' orbitals, made orthogonal by Löwdin's method, and our own script averages over energy, so counts and shares are approximate.", "A shell's centre is the mean energy of the middle 80% of its filled states, over all its element's atoms, and its marks are the means around their 10% and 90% points. Its count includes its share of the bonds, so a formally empty shell has one too.", "What a shell has below the lowest energy that is counted, as in the 2s bands of N, O and F, is left out, so its count can be short.", "Energies are from the valence-band top, and states are counted down to −12 eV. A shell may have gaps between its marks, so its centre is a mean and needn't be a level. Weight in a distant band can pull a mark far out, and the centre too.", "The U lowers the filled states of the shell that it acts on and raises the empty ones, so these figures depend on its size.", "The shares of the highest filled and the lowest empty state are means over any states that are degenerate with them. Those within 0.3 eV can differ, since a flatter band nearby can outweigh that state.", "The rest of the states lies in shells that aren't named, such as most elements' outer s, or in no orbital, as between the atoms. Most metals' empty p shells aren't projected on, so their neighbours' counts and shares take in part of that weight.", "These states are calculated without spin–orbit coupling, which would split Ta 5d.", "The remaining notes are on the crystal's structure and ground state.", "In our tests on oxides, the gap in r²SCAN with a U missed measured ones by 0.5 eV on average, and was about as often too wide as too narrow.", "r²SCAN+U can choose the wrong magnetic order, or give one to a crystal that really has none."], "caution": "The crystal's structure or ground state is in some doubt; see the notes after the results.", "values": {"filled_shells": {"Mn 3d": {"electrons_per_atom": 4.9, "centre_eV": -3.75, "lower_mark_eV": -5.9, "upper_mark_eV": -1.1}, "Ta 5d": {"electrons_per_atom": 2.4, "centre_eV": -4.82, "lower_mark_eV": -6.1, "upper_mark_eV": -2.6}, "O 2p": {"electrons_per_atom": 5.2, "centre_eV": -3.34, "lower_mark_eV": -5.7, "upper_mark_eV": -1.5}}, "shares_within_0.3_eV_of_the_valence_band_top_percent": {"O 2p": 56, "Mn 3d": 36, "Ta 5d": 3, "the rest": 5}, "shares_within_0.3_eV_of_the_conduction_band_bottom_percent": {"Mn 3d": 51, "O 2p": 31, "Ta 5d": 11, "the rest": 7}, "shares_of_the_highest_filled_state_percent": {"O 2p": 60, "Mn 3d": 35, "Ta 5d": 1, "the rest": 4}, "shares_of_the_lowest_empty_state_percent": {"Mn 3d": 52, "O 2p": 28, "Ta 5d": 13, "the rest": 7}, "other_spins_edge_below_the_valence_band_top_eV": 1.3, "other_spins_edge_above_the_conduction_band_bottom_eV": 1.88, "top_and_bottom_have_opposite_spins": false}, "structure": {"cell": {"a": 5.047, "b": 5.168, "c": 5.405, "alpha": 62.71, "beta": 89.7, "gamma": 61.67}, "sites": [["Mg", "1a", 0, 0, 0], ["Mg", "1a", 0.4957, 0.9979, 0.507], ["Mn", "1a", 0.2809, 0.429, 0.8741], ["Ta", "1a", 0.7842, 0.4231, 0.3769], ["O", "1a", 0.073, 0.2521, 0.1678], ["O", "1a", 0.1808, 0.2471, 0.6768], ["O", "1a", 0.4099, 0.5234, 0.1594], ["O", "1a", 0.5608, 0.526, 0.669], ["O", "1a", 0.7065, 0.8772, 0.2028], ["O", "1a", 0.8854, 0.9477, 0.6644]], "relaxed_in": "r²SCAN+U (U = 1.7 eV on Mn)", "starting_structure": "a calculated one from the Alexandria database"}, "ground_state": {"method": "r²SCAN+U", "program": "our DFT code", "energy_above_hull_meV_per_atom": 44, "magnetic_order": "ferromagnetic", "kind_of_order_is_decided_in_this_method": false}, "notes_on_the_results": {"notes": ["The remaining notes are on the crystal's structure and ground state.", "The magnetic order is undecided, since the lowest states are too close to rank with confidence.", "The gap depends on the order: in r²SCAN+U and on the same k-points, another state, with opposed spins and no net moment, has a gap that is 0.42 eV wider.", "The electrons with a U may settle in several states, and this is the lowest that a search found in this cell."]}, "run_times": {"this_property": ["Our DFT code, r²SCAN+U single point with density of states (10 atoms, 252 k-points, 2,184-point k-mesh for the density of states, spin-polarised): 2.1 min on 16 vCPUs (AMD EPYC)."]}}